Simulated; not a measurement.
{"formula": "CrAs", "space_group": "Pnma", "property": "relaxed structure and ground state", "method": {"name": "AM05", "program": "VASP 6.6.1", "in_general": "The crystal is relaxed with density functional theory in VASP, a plane-wave PAW code, using AM05, a GGA functional, with spin. DFT starts from a learned potential's guess (PET-MAD or PET-OMat) where that lies near the starting structure, and from the starting structure too where the guess goes far. A few collinear magnetic orders are tried wherever a moment survives, and the relaxation keeps the starting symmetry unless such an order lowers it. All this is at 0 K, for perfectly ordered crystals, without zero-point energy, spin–orbit coupling, a Hubbard U or long-range dispersion forces. VASP gives the energies, forces and stresses, and our own optimiser moves the atoms and the cell, with the stress corrected for the finite cutoff."}, "values": {"volume_Å3_per_atom": 13.69, "density_g_per_cm3": 7.7, "formation_energy_eV_per_atom": -0.212, "band_gap_eV": 0.0, "magnetic_order": "antiferromagnetic", "net_spin_moment_μB_per_formula_unit": 0.0, "largest_atomic_spin_moment_μB": 0.97}, "structure": {"cell": {"a": 5.612, "b": 3.201, "c": 6.097}, "sites": [["Cr", "4c", 0.0076, 0.25, 0.1894], ["As", "4c", 0.1921, 0.25, 0.5689]], "relaxed_in": "AM05", "starting_structure": "a measured one from the Crystallography Open Database", "before_relaxation": {"space_group": "Pnma", "cell": {"a": 5.741, "b": 3.486, "c": 6.222}, "sites": [["Cr", "4c", 0.01, 0.25, 0.19], ["As", "4c", 0.2, 0.25, 0.58]]}}, "measured": ["Measured at an unlisted temperature: a = 5.741 Å, b = 3.486 Å and c = 6.222 Å (Wyckoff, Crystal Structures, volume 1, 1963; COD 9008929). The relaxed volume is 12.0% smaller. In the measured cell, the relaxed fractional coordinates put every atom within 0.09 Å of its measured place."], "notes_on_the_results": {"notes": ["Relaxed CrAs: space group Pnma, 8 atoms in the primitive cell, 13.69 Å³ per atom, 7.70 g/cm³", "Neighbours: Cr has 6 As at 2.37 to 2.53 Å and 4 Cr (2 at 2.81 and 2 at 2.90 Å) [CrAs₆ octahedron, angles 69 to 108°]. As has 6 Cr at 2.37 to 2.53 Å and 2 As at 2.81 Å.", "Formation energy: −0.212 eV per atom, from bcc Cr (space group Im-3m) and grey As (space group R-3m).", "Magnetism: antiferromagnetic, with no net moment. Spins are opposed in half of the Cr–Cr pairs at 2.81 Å and in none at 2.90 Å. The spins form alternating (011) layers, 2.8 Å apart. The moments within atomic spheres, whose radii are about 0.4 of each atom's shortest bond and so grow with it, are Cr ±0.97 μB. DFT often gives a metal weak moments that the real one lacks, so these may not be real.", "This is the lowest state found from 25 collinear starts. On the structure relaxed from parallel spins, rougher runs with fewer k-points give the states these energies in meV per Cr, by the share of Cr–Cr pairs that are opposed: this order (half at 2.76 Å, none at 2.91 Å, all at 5.98 Å and all at 6.05 Å), −7.7; half at 2.76 Å, none at 2.91 Å, none at 5.98 Å and none at 6.05 Å (0.6 μB on Cr), −2.9; half at 2.76 Å, half at 2.91 Å, half at 5.98 Å and none at 6.05 Å (0.5 μB on Cr), −0.7; no moments, 0. With each relaxed and with the full k-points, this state lies 11.3 meV per Cr below the state without moments.", "This order strains the crystal by up to 0.7% and shifts atoms by up to 0.02 Å, which is averaged out in the structure above.", "Band gap (AM05): none, so it is a metal. The density of states at the Fermi level, averaged over about 0.1 eV, is 0.91 per eV per atom."]}, "run_times": {"this_calculation": ["VASP, AM05 single point, 24 runs (8 atoms): from 31 s (54 k-points, spin-polarised, light settings) to 3.4 min (192 k-points, spin-polarised, light settings) on 16 vCPUs, summing to 38 min.", "VASP, AM05 single point, 11 runs (16 atoms, spin-polarised): from 3.2 min (120 k-points, light settings) to 13 min (240 k-points) on 32 vCPUs (AMD EPYC), summing to 67 min.", "The learned potential PET-OMat, finite-difference Hessian to precondition DFT's relaxation, 11 runs: from 8 s to 10 s (both of those: 8 atoms) on 4 vCPUs (Intel Xeon), summing to 97 s.", "VASP, AM05 relaxation, 10 runs (8 atoms): from 2.7 min (200 k-points, 3 steps) to 15 min (168 k-points, spin-polarised, 11 steps) on 16 vCPUs, summing to 95 min.", "VASP, AM05 relaxation (16 atoms, 96 k-points, spin-polarised, 4 steps): 26 min on 32 vCPUs (AMD EPYC).", "VASP, AM05 single point with band energies (16 atoms, 240 k-points, bands at 184 k-points, spin-polarised): 16 min on 32 vCPUs (AMD EPYC).", "Together these used 93 vCPU-hours."]}}